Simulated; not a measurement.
{"formula": "Na3WO4Cl", "space_group": "P4/nmm", "property": "an insulator's gap by self-consistent GW, with excitons in the screening", "method": {"name": "QSGW with the vertex, starting from the crystal as relaxed in r²SCAN", "program": "VASP 6.6.1; our DFT code", "as_run": ["QSGW with the vertex, by VASP on top of our DFT code's G₀W₀, on the structure that r²SCAN relaxed in our DFT code, without spin–orbit coupling or phonons. Starting from HSE06, the levels and orbitals are iterated in both G and the screening, first plainly and then with the attraction between electrons and holes in the screening."], "by_quantity": ["band gap, least direct gap: QSGW with the vertex"], "in_general": "Quasiparticle self-consistent GW, with a vertex that adds the attraction between electrons and holes to its screening, and so removes most of plain QSGW's excess. A like method missed measured gaps by 0.3 eV on average over 101 crystals (Großmann and colleagues, 2025). Spin–orbit coupling and phonons, which both narrow gaps, are left out. Our DFT code calculates the first step and VASP the further cycles. Our own scripts extrapolate the first step in plane waves and k-points, add the cycles' change, corrected for their coarse mesh, and interpolate onto denser bands.", "caveats": ["The vertex's step is from 4 k-points, with 58 filled bands and 43 empty ones. The numerical error is about ±0.40 eV, its largest part from the vertex's bands and cycles."]}, "notes": ["QSGW with the vertex, by VASP on top of our DFT code's G₀W₀, on the structure that r²SCAN relaxed in our DFT code, without spin–orbit coupling or phonons. Starting from HSE06, the levels and orbitals are iterated in both G and the screening, first plainly and then with the attraction between electrons and holes in the screening.", "The attraction between electrons and holes makes the electrons screen more strongly, and that is what narrows the gap."], "structure": {"origin_choice": 2, "cell": {"a": 7.466, "c": 5.31}, "sites": [["Na", "2c", 0.25, 0.25, 0.3536], ["Na", "4d", 0, 0, 0], ["W", "2b", 0.75, 0.25, 0.5], ["O", "8i", 0.25, 0.5593, 0.298], ["Cl", "2c", 0.25, 0.25, 0.8386]], "relaxed_in": "r²SCAN", "starting_structure": "a measured one from the Crystallography Open Database"}, "values": {"band_gap_by_QSGW_with_the_vertex_in_eV": 8.61, "least_direct_gap_by_QSGW_with_the_vertex_in_eV": 8.62}, "notes_on_the_results": {"notes": ["Band gap by QSGW with the vertex: 8.61 eV, indirect, from A to Γ. The least direct gap is 8.62 eV, at Γ. Other k-points, in another valley or along a flat band, lie so near an edge in energy that whether the gap is direct is too close to tell. Taken at face value, the valence band is about as high at Z as at A.", "Between the two edge states HSE06 gives a gap of 6.29 eV, one step of GW from it gives 8.03, QSGW gives 9.22 and QSGW with the vertex gives 8.61.", "Spin–orbit coupling changes r²SCAN's gap by under 0.02 eV, which isn't included."], "on_the_method": {"uncertainty_of_the_calculation": {"band gap": "0.4 eV"}}}, "run_times": {"this_calculation": ["Our DFT code, G₀W₀@HSE06 quasiparticle energies with their ground state (18 atoms, 8 k-points, 744 bands, 100 eV screening cutoff): 1.8 min on 4 vCPUs (Intel Xeon).", "Our DFT code, G₀W₀@HSE06 quasiparticle energies with their ground state (18 atoms, 16 k-points, 744 bands, 100 eV screening cutoff): 39 s on 16 vCPUs (AMD EPYC).", "Our DFT code, G₀W₀@r²SCAN quasiparticle energies with their ground state, 3 runs (18 atoms, 2 k-points): from 16 s (744 bands, 100 eV screening cutoff) to 60 s (1,510 bands, 165 eV screening cutoff) on 4 vCPUs (Intel Xeon), summing to 1.8 min.", "Our DFT code, G₀W₀@r²SCAN quasiparticle energies with their ground state (18 atoms, 2 k-points, 2,903 bands, 260 eV screening cutoff): 85 s on 16 vCPUs (Intel Xeon).", "Our DFT code, r²SCAN single point with band energies (18 atoms, 45 k-points, bands at 2 k-points): 10 s on 4 vCPUs (Intel Xeon).", "Our DFT code, r²SCAN+SOC single point with band energies (18 atoms, 45 k-points, with a search for the band edges over many further k-points): 10 s on 16 vCPUs (Intel Xeon)."]}}